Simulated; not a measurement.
{"formula": "Pd4Ag3Au2", "space_group": "C2/m", "property": "optical response and colour of a metal", "method": {"name": "r²SCAN", "program": "dft", "known_error": "In our tests on 21 metals, its reflectance near 633 nm missed the measured one by 4 percentage points in the median, but by 19 to 28 in copper, TiN and AuAl₂, and in an earlier test by 38 in VN."}, "notes": ["The spectrum is that of independent particles, without local fields or spin–orbit coupling. The free electrons' damping isn't calculated, but taken as 0.1 eV. The transitions between bands are smeared by 0.1 eV, and their lifetimes, which would smooth peaks and dips, are left out.", "A reflectance is a flat surface's at normal incidence, and the colour is that of its mirror reflection in daylight. They and ε are means over polarisations. The film is free-standing and has that mean ε, and the sunlight is AM1.5G. The sphere is far smaller than the wavelength, and a value for a range is a mean over photon energy.", "r²SCAN puts the filled d bands of Ag and Au too high, so any transitions from them begin too low, in a true metal by some tenths of an eV.", "The lowest plasmon is taken as the first energy at which ε₁ rises through zero with an ε₂ under 2, or under 5 if that zero is sharp."], "structure": {"cell": {"a": 12.12, "b": 4.041, "c": 6.289, "beta": 108.77}, "sites": [["Pd", "4i", 0.2235, 0, 0.3365], ["Pd", "4i", 0.4428, 0, 0.6649], ["Ag", "2a", 0, 0, 0], ["Ag", "4i", 0.1109, 0, 0.6605], ["Au", "4i", 0.3346, 0, 0.9988]], "relaxed_in": "r²SCAN", "starting_structure": "a calculated one from the Alexandria database"}, "values": {"unscreened_plasma_energy_of_free_electrons_eV": 5.21, "least_unscreened_plasma_energy_over_polarisations_eV": 4.88, "polarisation_of_plasmon_and_onset": "in the direction in which the crystal conducts best", "lowest_plasmon_eV": null, "interband_onset_eV": null, "reflectance_percent": {"450 nm": 53, "550 nm": 58, "633 nm": 60, "650 nm": 61}, "permittivity_at_633_nm": {"ε1": -6.9, "ε2": 18}, "interband_ε2": {"0.5 eV": 49, "0.75 eV": 31, "1 eV": 28, "1.25 eV": 25, "1.5 eV": 24, "2 eV": 17, "3 eV": 11, "5 eV": 4.8}, "plasmonic_quality_−ε1/ε2_at_633_nm": 0.39, "colour_CIELAB": {"L*": 81, "a*": 1, "b*": 4, "C*": 4}, "sunlight_absorbed_by_an_opaque_piece_percent": 36, "daylight_through_a_10_nm_film_percent": 28, "width_of_hyperbolic_range_eV": 0.0, "absorption_of_a_small_sphere_in_water_um2_per_um3": {"400 to 700 nm": 20, "700 to 1350 nm": 5.4}, "mean_interband_ε2_from_800_to_2500_nm": 29}, "ground_state": {"method": "r²SCAN", "program": "dft", "energy_above_hull_meV_per_atom": 12, "magnetic_order": "none"}, "notes_on_the_results": {"notes": ["The free electrons' plasma energy is 5.21 eV (5.4 at 31° from c, 5.3 along b and 4.9 at 50° from a). The plasmon is given for light polarised in the direction in which the crystal conducts best. That polarisation's ε₁ first rises through zero at 6.61 eV, but with an ε₂ of 2.9 that is too damped to count as a plasmon. With such a loss a zero counts only if its width is under a fifth of its energy, and this one's width is more than that energy. That polarisation has no plasmon up to 24 eV.", "For light polarised in the direction in which the crystal conducts best, the ε₂ of the transitions between bands is already over 1 at 0.3 eV, the lowest energy that is looked at, so no onset is given.", "At 633 nm, depending on the polarisation, the reflectance runs from 60 to 62%, a contrast of 2 points.", "The absorption of a small sphere of it in water has no strong, clear peak between 0.5 and 5 eV, but rises to 94 μm² per μm³ by 5 eV. The sphere's plasmon needs ε₁ near −3.5 and a small ε₂.", "From 6.52 eV to 6.86 eV, ε₁ is negative for one polarisation and positive for another. But to count as hyperbolic it has to be larger in size than ε₂ in both, and no such range is 0.05 eV wide. Within that stretch it comes nearest at 6.64 eV, where ε is −0.12 + 3.1i along b and 0.11 + 2.9i at 9° from c.", "The remaining notes are on the crystal's structure and ground state.", "Another structure of this formula, one from Alexandria in space group C2/m too but with its atoms arranged differently, lies 11 meV per atom below the crystal."]}, "run_times": {"this_property": ["r²SCAN single point with independent-particle optics (9 atoms, 432 k-points, 149 bands, k·p interpolation between the k-points): 4.0 min on 4 vCPUs (Intel Xeon)."]}}